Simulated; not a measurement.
{"formula": "LaNi2Cu10", "space_group": "Fmmm", "property": "relaxed structure and formation energy", "method": {"name": "r²SCAN", "program": "dft", "known_error": "On alloys and other crystals with few anions or none in our tests, it missed measured formation enthalpies by 0.05 eV per atom and volumes by 1.5% on average. Its competing phases and elements may have used any of our builds. Put on one zero, their energies agreed within 0.13 meV per atom in nine of ten, but about one magnetic run in fifty ended in another state."}, "notes": ["A learned potential took the relaxation's first steps, and DFT finished it. No distortion of lower symmetry was looked for, except any that an order of spins or orbitals brings, so the crystal may be unstable against one.", "The hull is built from a list of measured and predicted phases of these elements, in the same method. Most of those were relaxed by a learned potential and then loosely by DFT, which in a few left the potential's cell as it was.", "In our tests the cohesive energies of 22 transition metals missed by 0.4 eV per atom on average, and a compound carries its elements' errors in proportion.", "The states at the Fermi level are averaged over about 0.1 eV.", "A label such as Cu1 counts that element's sites, in the structure's order.", "The formation energy is relative to double hcp La, ferromagnetic fcc Ni and fcc Cu.", "Our list of phases has no other structure of this formula, so none was compared."], "structure": {"cell": {"a": 4.801, "b": 11.871, "c": 11.961}, "sites": [["La", "4a", 0, 0, 0], ["Ni", "8e", 0.25, 0.25, 0], ["Cu", "8d", 0.25, 0, 0.25], ["Cu", "16m", 0, 0.1172, 0.384], ["Cu", "16m", 0, 0.1799, 0.1762]], "relaxed_in": "r²SCAN", "before_relaxation": {"source": "a calculated one from the Alexandria database", "space_group": "Fmmm", "cell": {"a": 4.869, "b": 11.991, "c": 12.077}, "sites": [["La", "4a", 0, 0, 0], ["Ni", "8e", 0.25, 0.25, 0], ["Cu", "8d", 0.25, 0, 0.25], ["Cu", "16m", 0, 0.1157, 0.3855], ["Cu", "16m", 0, 0.1798, 0.1756]]}}, "values": {"formation_energy_eV_per_atom": -0.06, "energy_above_hull_meV_per_atom": 43, "cohesive_energy_eV_per_atom": 4.07, "band_gap_eV": 0.0, "states_at_fermi_level_per_eV_per_atom": 0.51, "unenhanced_sommerfeld_coefficient_mJ_per_K2_per_mol_of_atoms": 1.21, "density_g_per_cm3": 8.69, "volume_Å3_per_atom": 13.11, "magnetic_order": "none", "dimensions_of_bonding": 3, "is_polar": false, "nearest_neighbours_Å": {"Cu–Cu": 2.4, "Ni–Ni": 2.4, "Ni–Cu": 2.42, "La–Cu": 3.0}, "neighbours": {"La": "16 Cu (4 at 3.00, 8 at 3.10 and 4 at 3.22 Å) and 4 Ni at 3.20 Å", "Ni": "2 Ni at 2.40 Å, 8 Cu (4 at 2.42 and 4 at 2.56 Å) and 2 La at 3.20 Å [icosahedron]", "Cu1": "10 Cu (2 at 2.40, 4 at 2.44 and 4 at 2.60 Å) and 2 La at 3.22 Å [icosahedron]", "Cu2": "2 Ni at 2.42 Å, 8 Cu at 2.44 to 2.78 Å and 2 La at 3.10 Å [distorted icosahedron]", "Cu3": "11 Cu at 2.43 to 2.98 Å, 2 Ni at 2.56 Å and 1 La at 3.00 Å"}, "lowest_mixture_of_other_formulas": [{"formula": "LaNiCu12", "space_group": "Fm-3c", "share_of_atoms": 0.808, "formation_energy_eV_per_atom": -0.094, "structure_is_by_analogy": true}, {"formula": "LaNi5", "space_group": "P6/mmm", "share_of_atoms": 0.115, "formation_energy_eV_per_atom": -0.235, "structure_is_from": "the Materials Project"}, {"formula": "Cu", "share_of_atoms": 0.077}], "energy_above_that_mixture_meV_per_atom": 43}, "notes_on_the_results": {"notes": ["The relaxed crystal is itself among the listed phases, one from Alexandria.", "No lower state came from starting with parallel or opposed spins."]}, "run_times": {"relaxation_and_ground_state": ["The learned potential PET-OMat, first guess at the structure, which DFT may not use (13 atoms): 9 s on 4 vCPUs (Intel Xeon).", "r²SCAN single point, 6 runs (13 atoms): from 15 s (180 k-points, light settings) to 41 s (180 k-points, spin-polarised, light settings) on 4 vCPUs (Intel Xeon), summing to 2.8 min.", "r²SCAN single point, 6 runs: from 8 s (13 atoms, 180 k-points, spin-polarised, light settings) to 63 s (26 atoms, 128 k-points, spin-polarised, light settings) on 16 vCPUs, summing to 2.5 min.", "r²SCAN relaxation, 2 runs (13 atoms): 9 s (256 k-points, 5 steps) and 16 s (500 k-points, 4 steps) on 16 vCPUs (AMD EPYC).", "r²SCAN single point with band energies (13 atoms, 256 k-points, bands at 224 k-points): 19 s on 16 vCPUs (AMD EPYC).", "Together these used 63 vCPU-minutes."]}}